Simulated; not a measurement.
{"formula": "LaSc3Ga4", "space_group": "Pmma", "property": "plasma frequency and Fermi velocity", "method": {"name": "r²SCAN", "program": "The DFT code and BoltzTraP2 26.3.1", "known_error": "In our tests on 28 metals, its plasma frequencies missed the measured ones by 13% in the median and were mostly too high, most of all in the magnets Fe and FeSn, at 1.7 and 2.6 times the measured."}, "notes": ["BoltzTraP2 interpolated the bands from 14040 irreducible k-points. The sums over the Fermi surface are at 300 K, without spin–orbit coupling. The plasma frequency is Drude's, unscreened. All electrons are taken to have one mean free path λ, which isn't calculated. Correlations that make electrons heavier are left out."], "structure": {"cell": {"a": 9.786, "b": 6.648, "c": 5.097}, "sites": [["La", "2a", 0, 0, 0], ["Sc", "2b", 0, 0.5, 0], ["Sc", "2e", 0.25, 0, 0.4404], ["Sc", "2f", 0.25, 0.5, 0.3923], ["Ga", "4h", 0, 0.2833, 0.5], ["Ga", "4k", 0.25, 0.284, 0.8894]], "relaxed_in": "r²SCAN", "starting_structure": "a calculated one from the Alexandria database"}, "values": {"plasma_frequency_eV": 3.09, "rms_fermi_velocity_1e5_m_per_s": 3.55, "resistivity_times_mean_free_path_1e-16_ohm_m2": 22.0, "lowest_plasma_frequency_eV": 2.95, "highest_plasma_frequency_eV": 3.2, "resistivity_times_mean_free_path_along_best_axis_1e-16_ohm_m2": 20.1, "resistivity_times_mean_free_path_along_worst_axis_1e-16_ohm_m2": 26.0}, "ground_state": {"method": "r²SCAN", "program": "dft", "energy_above_hull_meV_per_atom": 126, "magnetic_order": "none"}, "notes_on_the_results": {"notes": ["The plasma frequency is 3.20 eV along b, 3.11 along c and 2.95 along a, with a root mean square of 3.09. On their own k-mesh, these sums have 0.60 states per eV and atom at the Fermi level.", "The resistivity times λ is 20.1 × 10⁻¹⁶ Ω m² along b, 20.8 along c and 26.0 along a, with a harmonic mean of 22.0."]}, "run_times": {"this_property": ["r²SCAN single point with band energies, 25 runs (16 atoms, 140 k-points): from 14 s (bands at 54 k-points) to 1.9 min (bands at 1,560 k-points) on 16 vCPUs, summing to 26 min.", "BoltzTraP2, band interpolation and Boltzmann transport, 5 runs (16 atoms): from 2 s (7 bands, 54 irreducible k-points) to 19 s (10 bands, 1,911 irreducible k-points) on 4 vCPUs (Intel Xeon), summing to 39 s.", "BoltzTraP2, band interpolation and Boltzmann transport, 2 runs (16 atoms, 10 bands): 86 s (5,180 irreducible k-points) and 7.5 min (14,040 irreducible k-points) on 32 vCPUs (AMD EPYC).", "Together these used 12 vCPU-hours."]}}